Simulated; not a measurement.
{"formula": "V4C3As", "space_group": "P6_3/mmc", "property": "Bader charges", "method": {"name": "r²SCAN, with Bader's analysis of the density", "program": "our DFT code", "known_error": "In our tests on over 100 crystals, our DFT code's and VASP's mean charges of an element differed by 0.01 e in the median, and by about 0.3 e at most, in perchlorates, where our DFT code's match a calculation with all the electrons."}, "notes": ["Sites are numbered by element in the order of the structure's list, and are given only where an element's atoms differ by 0.05 e or more.", "A Bader charge is not an oxidation state: in a salt it's usually smaller, and in an alloy it also counts how the atoms share the space.", "Our own script averages the atoms' charges, and gives any maximum of the density on a bond between two like atoms of a non-metal or metalloid to those atoms.", "Electrons between the atoms, as in an electride, count as an atom's unless the density has a maximum there."], "values": {"mean_charges_e": {"V": 1.48, "C": -1.67, "As": -0.9}, "charges_of_unlike_sites_e": {"V1": 1.35, "V2": 1.6, "C1": -1.6, "C2": -1.7}, "mean_basin_volumes_Å3": {"V": 8.0, "C": 10.8, "As": 17.8}}, "structure": {"cell": {"a": 2.995, "c": 21.177}, "sites": [["V", "4e", 0, 0, 0.1624], ["V", "4f", "1/3", "2/3", 0.0576], ["C", "2a", 0, 0, 0], ["C", "4f", "1/3", "2/3", 0.6131], ["As", "2c", "1/3", "2/3", 0.25]], "relaxed_in": "r²SCAN", "starting_structure": "a calculated one from the Open Quantum Materials Database"}, "ground_state": {"method": "r²SCAN", "program": "our DFT code", "energy_above_hull_meV_per_atom": 66, "magnetic_order": "none"}, "run_times": {"this_property": ["Our DFT code, r²SCAN single point with Bader charges (16 atoms, 867 k-points): 58 s on 4 vCPUs (Intel Xeon)."]}}